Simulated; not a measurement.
{"fragment": "CH3CH2CHCH2", "formula": "C4H8", "face": "PtSi(011)", "about": "Part of a network of reactions for the thermal atomic layer deposition of PtSi on itself. The slab was cut from the crystal at rev-vdW-DF2's lattice (a = 5.657, b = 3.626, c = 5.967 Å), and is 8.2 Å thick, with its lowest 50% of atoms held and Si outermost. In rev-vdW-DF2 it had the lowest surface energy of 37 endings of 9 low-index faces that aren't polar, each in its smallest cell, at chemical potentials midway between those of the film's equilibria with its two neighbouring solids. In rev-vdW-DF2's tests of this slab with Cl, CO and an adatom, a finer k-mesh than the energies' moved an energy of adsorption by up to 0.02 eV (1.4%), and more held layers by 0.11 eV (9.7%), where the percentages are of those energies' mean size.", "method": "Plane-wave PAW DFT. rev-vdW-DF2 made the structures and vibrations, from starts that learned potentials proposed, and r²SCAN+rVV10, optB88-vdW and RPBE are single points on those structures. optB88-vdW is close kin to rev-vdW-DF2, so their agreement shows little, and RPBE has no dispersion, so it binds large fragments too weakly. A star marks what is adsorbed. Each fragment is alone in its cell on a clean face, where a film that grows is crowded and rough. Energies are electronic, with no zero-point energy unless they say so. The slab is Pt48Si48, with its lowest 48 atoms held, in a cell of 1.58 nm² by 25 Å, with a dipole correction. Its k-mesh is 2×2 shifted for structures and 2×2 shifted for energies, which are extrapolated from a Gaussian smearing of 0.2 eV. Each energy had a search for lower electronic states. rev-vdW-DF2's also tested for a magnet, and the other methods have spin only where it found one. Free molecules and solids were relaxed in rev-vdW-DF2 too, in cells and meshes of their own, and each method has one cutoff for them and the slab. Atoms count as bonded within 1.22 times the sum of their covalent radii plus 0.1 Å, and hollows of different stacking aren't told apart. Wavenumbers are with the slab held still, so by the reduced mass the stretch of a bond to one of its atoms is too low, by up to about half where that atom is much the lighter.", "search": "The learned potential PET-MAD relaxed 112 starts, which were made by docking it at random sites. It then tried 64 changes to the lowest. Another learned potential relaxed 144 more starts. DFT relaxed 4 of the proposed structures.", "known_errors": ["Against 9 binding energies of H, O and small molecules on Ru, Rh and Ir, derived from measurements, the mean absolute error was 0.33 eV (29% of the mean size) in rev-vdW-DF2, 0.49 (43%) in r²SCAN+rVV10, 0.33 (29%) in optB88-vdW and 0.29 (25%) in RPBE. In rev-vdW-DF2, all of them were too strong. RPBE's error is mostly that of NH₃ and two alkanes, which it binds too weakly or not at all. In rev-vdW-DF2, 7 differences between them of over 0.2 eV (0.61 on average) were 25% off, and 100% had the right sign. So rev-vdW-DF2 missed our pass mark (0.2 eV and 25%, with differences under 50% off and 85% right in sign). Trends between faces are barely tested. No measured case had a halogen, a precursor or a large ligand, or was on Mo or a compound.", "A random 75 early fragments were searched again, about three times as hard and from another seed. In rev-vdW-DF2 that found a state over 0.1 eV lower (3% of a mean formation energy) in 6 of them, by at most 0.8 eV. The larger ones among them had had about 50 to 65 starts on PET-MAD, where later ones have 112."], "first_starts_that_became_something_else_on_PET-MAD": {"CH3CHCHCH2* + H*": 3}, "adsorption_energy_eV": {"reaction": "CH3CH2CHCH2(g) → CH3CH2CHCH2*", "rev-vdW-DF2": -1.82, "r²SCAN+rVV10": -2.17, "optB88-vdW": -1.83, "RPBE": -0.98, "range": "1.19 eV, 70% of their mean size (0.35 eV without RPBE)", "signs": "agree"}, "formation_energy_eV": {"reaction": "4 CH4(g) → CH3CH2CHCH2* + 4 H2(g)", "rev-vdW-DF2": 1.64, "r²SCAN+rVV10": 1.72, "optB88-vdW": 1.61, "RPBE": 2.85, "range": "1.24 eV, 63% of their mean size (0.11 eV without RPBE)", "signs": "agree"}, "desorption": {"about": "Whole, by detailed balance with an ideal gas, assuming that every collision sticks with no barrier, on 15 sites a nm². It may react sooner. The adsorbate's atoms vibrate harmonically on a rigid slab, with imaginary modes and those under 50 cm⁻¹ raised to that, which understates the entropy of what is loosely bound.", "°C": [200, 300, 400], "rev-vdW-DF2_zero_point_change_on_adsorbing_eV": 0.04, "free_energy_of_adsorption_at_10_Pa_eV": {"rev-vdW-DF2": [-0.43, -0.14, 0.14], "r²SCAN+rVV10": [-0.77, -0.49, -0.2], "optB88-vdW": [-0.43, -0.15, 0.13], "RPBE": [0.42, 0.7, 0.98]}, "log10_rate_constant_per_s": {"rev-vdW-DF2": [-0.5, 2.7, 5.0], "r²SCAN+rVV10": [-4.2, -0.3, 2.4], "optB88-vdW": [-0.6, 2.7, 4.9], "RPBE": [8.5, 10.2, 11.3], "range": [12.7, 10.5, 8.9], "range_without_RPBE": [3.7, 3.0, 2.6]}}, "in_rev-vdW-DF2": {"bonded": "C to 1 Si (×2)", "bonds_to_the_slab_Å": {"C1–Si(s)": [1.94], "C4–Si(s)": [1.96]}, "own_bonds_Å": {"C1–C4": 1.57, "C4–C6": 1.54, "C6–C9": 1.52}, "bader_charge_e": -1.11, "bader_charges_e": {"C1": -0.63, "C4": -0.57, "C6": 0.05, "C9": 0.01}, "work_function_eV": {"clean": 5.07, "with_it": 4.68}, "largest_move_of_a_slab_atom_Å": 0.23, "wavenumbers_cm-1": "60 91 118 168 206 235 327 436 477 584 677 775 834 916 981 1019 1046 1071 1139 1162 1225 1267 1309 1364 1379 1427 1439 1442 2899 2902 2919 2927 2933 2979 2983 3004", "poses_and_their_eV_above_it_on_the_structures_mesh": [["C to 1 Si (×2)", 0.0], ["C to 1 Si (×2)", 0.02], ["C to 1 Si (×2)", 0.07]], "structure_Å": "C1 0.00 0.00 1.71; H2 0.75 0.32 2.46; H3 -0.96 0.48 1.98; C4 -0.14 -1.56 1.77; H5 -1.01 -1.80 2.41; C6 1.11 -2.22 2.38; H7 1.33 -1.72 3.34; H8 1.98 -2.03 1.73; C9 0.96 -3.72 2.62; H10 0.10 -3.94 3.28; H11 0.80 -4.27 1.68; H12 1.86 -4.14 3.09; Si(s) 0.51 0.69 -0.03; Si(s) -0.59 -2.28 0.00"}, "run_times": ["a search for a fragment's poses with the learned potential PET-MAD (108 atoms): 519 s on 16 vCPUs (AMD EPYC).", "relaxations with a learned potential, and not DFT (108 atoms): 24 s on one shared H100.", "rev-vdW-DF2 relaxation of a slab, 5 runs (96 to 108 atoms): 43 to 360 s each on 16 vCPUs (AMD EPYC, Intel Xeon).", "rev-vdW-DF2 single point on a slab, with a search for lower electronic states, 3 runs (96 to 108 atoms): 25 to 384 s each on 16 vCPUs (AMD EPYC, Intel Xeon).", "r²SCAN+rVV10 single point on a slab, with a search for lower electronic states, 2 runs (96 to 108 atoms): 137 to 235 s each on 16 vCPUs (AMD EPYC).", "optB88-vdW single point on a slab, with a search for lower electronic states, 2 runs (96 to 108 atoms): 42 to 70 s each on 16 vCPUs (AMD EPYC, Intel Xeon).", "RPBE single point on a slab, with a search for lower electronic states, 2 runs (96 to 108 atoms): 25 to 57 s each on 16 vCPUs (AMD EPYC, Intel Xeon).", "rev-vdW-DF2 force constants of an adsorbate by finite differences in the DFT code, 2 runs (108 atoms): 659 to 1,197 s each on 16 vCPUs (AMD EPYC, Intel Xeon)."]}